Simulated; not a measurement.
{"formula": "SrErInCl6", "space_group": "P-31c", "property": "effective masses", "method": {"name": "r²SCAN+rVV10 without spin–orbit coupling or phonons, as the bare bands' conductivity masses, averaged over each edge's carriers at 300 K", "program": "Our DFT code and BoltzTraP2 26.3.1", "known_error": "We have no test with 4f electrons in the core, and in our tests against HSE06 with spin–orbit coupling, r²SCAN's mean masses were 8% off for the electrons of 12 semiconductors and 13% off for the holes of nine, which were mostly too light."}, "notes": ["A carrier's mass is the harmonic mean over directions.", "The distance to the next band is the least at one k-point, among the states within 0.1 eV of the edge.", "Spin–orbit coupling on its heavy atoms can change the masses markedly.", "Real 4f levels, which are left out, can lie within the gap, and then take the place of a band edge.", "The remaining notes are on the crystal's structure and ground state.", "Er is calculated as trivalent, with its 4f electrons held in the core, so their moment and levels are left out. Its PAW file is pslibrary's, regenerated with an added f projector that was set by agreement with VASP.", "The gap in r²SCAN+rVV10 is usually too narrow, but the 4f levels that are left out, above all Pr's and Tb's, can really lie inside a wide gap, and make the real one narrower still."], "values": {"electron_mass_mₑ": 1.7, "electron_masses_by_direction_mₑ": {"in the ab plane": 2.6, "along c": 0.97}, "electron_density_of_states_mass_mₑ": 3.5, "effective_density_of_conduction_states_at_300_K_per_cm3": 1.6e+20, "conduction_bottom_at": "M", "distance_to_the_next_conduction_band_eV": 0.07, "hole_mass_mₑ": 1.0, "hole_masses_by_direction_mₑ": {"in the ab plane": 1.1, "along c": 0.97}, "hole_density_of_states_mass_mₑ": 0.99, "effective_density_of_valence_states_at_300_K_per_cm3": 2.5e+19, "valence_top_at": "Γ", "distance_to_the_next_valence_band_eV": 0.34}, "structure": {"cell": {"a": 7.271, "c": 12.502}, "sites": [["Sr", "2c", "1/3", "2/3", 0.25], ["Er", "2d", "2/3", "1/3", 0.25], ["In", "2b", 0, 0, 0], ["Cl", "12i", 0.0283, 0.3835, 0.6304]], "relaxed_in": "r²SCAN+rVV10", "starting_structure": "a calculated one from the Alexandria database"}, "ground_state": {"method": "r²SCAN+rVV10", "program": "our DFT code", "energy_above_hull_meV_per_atom": 56, "magnetic_order_without_4f_moments": "none"}, "run_times": {"this_property": ["Our DFT code, r²SCAN+rVV10 single point with band energies, 6 runs (18 atoms, 32 k-points): from 6 s (bands at 24 k-points) to 77 s (bands at 320 k-points) on 16 vCPUs, summing to 3.5 min.", "BoltzTraP2, band interpolation and Boltzmann transport (18 atoms, 8 bands, 274 irreducible k-points): 15 s on 4 vCPUs (AMD EPYC).", "Together these used 57 vCPU-minutes."]}}